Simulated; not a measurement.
{"formula": "Mg3Pd2AuIn3", "space_group": "P-62m", "property": "electric field gradients and quadrupole couplings", "method": {"name": "r²SCAN", "program": "our DFT code", "known_error": "These runs use's own PAW data, which differ from the ground state's."}, "notes": ["The gradients are for atoms at rest. Vzz is the tensor's principal value of largest size. A coupling is the size of eQVzz/h, for the isotope's tabulated quadrupole moment Q (Stone, IAEA, INDC(NDS)-0833, 2021).", "Spin–orbit coupling is left out, which can move the gradients at and beside Au and In. In our tests it moved some heavy elements' by next to nothing, and Bi's in Bi₂Se₃ by over half."], "caution": "Some of these results are doubtful; see the notes after them.", "structure": {"cell": {"a": 7.682, "c": 3.287}, "sites": [["Mg", "3f", 0.2819, 0, 0], ["Pd", "2c", "1/3", "2/3", 0], ["Au", "1b", 0, 0, 0.5], ["In", "3g", 0.6177, 0, 0.5]], "relaxed_in": "r²SCAN", "starting_structure": "a calculated one from the Alexandria database"}, "values": {"sites": {"Mg": {"Vzz_1e21_V_per_m2": -1.09, "asymmetry": 0.58, "isotope": "25Mg", "quadrupole_coupling_size_MHz": 5.26, "highest_NQR_line_MHz": 1.49}, "Pd": {"Vzz_1e21_V_per_m2": 0.26, "asymmetry": 0.0, "isotope": "105Pd", "quadrupole_coupling_size_MHz": 4.22, "highest_NQR_line_MHz": 1.27}, "Au": {"Vzz_1e21_V_per_m2": 19.4, "asymmetry": 0.0, "Vzz_axis": "along c", "isotope": "197Au", "quadrupole_coupling_size_MHz": 256, "highest_NQR_line_MHz": 128}, "In": {"Vzz_1e21_V_per_m2": 3.78, "asymmetry": 0.8, "isotope": "115In", "quadrupole_coupling_size_MHz": 70.5, "highest_NQR_line_MHz": 11.1}}}, "ground_state": {"method": "r²SCAN", "program": "our DFT code", "energy_above_hull_meV_per_atom": 26, "magnetic_order": "none"}, "notes_on_the_results": {"notes": ["By Löwdin's projections in our DFT code, Au's d orbitals hold 9.75 electrons, and dxy + dx²−y² − (dxz + dyz)/2 − dz² is −0.05, with z along the axis of Vzz. These counts move charge from anions to cations, so they compare only between sites with like neighbours, and to about 0.03 electron. A positive imbalance makes Vzz more positive, but uneven p orbitals, which aren't counted, often outweigh it.", "The gradient at Pd is what is left of large parts that cancel. In our repeats of gradients over 0.3 × 10²¹ V/m² that passed our other checks, our DFT code's and VASP's sizes differed by over a quarter at 3 of 36 sites of Pd.", "The gradient at Au is less sure than the known error says. Those of linear gold(I) were 11 to 38% too small, and those of square-planar gold(III) up to 1.9 mm/s off, most of all where the measured one is near zero.", "At Mg, Pd and In, a coarser mesh of k-points may change the gradient by up to a quarter, or by 0.04 × 10²¹ V/m² where it is small.", "Where the asymmetry is near 1, Vzz's sign and axis say little."]}, "run_times": {"this_property": ["Our DFT code, r²SCAN single point with electric field gradients (9 atoms, 3,025 k-points): 2.5 min on 4 vCPUs (Intel Xeon).", "Our DFT code, r²SCAN single point with electric field gradients on a coarser k-mesh as a check (9 atoms, 1,539 k-points): 80 s on 4 vCPUs (Intel Xeon).", "Our DFT code, r²SCAN single point (9 atoms, 735 k-points): 51 s on 4 vCPUs (Intel Xeon).", "Together these used 19 vCPU-minutes."]}}